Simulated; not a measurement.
{"material": "amorphous Zn₀.₇Zr₀.₃O₁.₃ on GaN", "family": "amorphous insulators on GaN and silicon carbide", "design": {"channel": "GaN", "host": "Zn", "guest": "Zr", "share": 0.3, "nitrogen": 0}, "what": "one periodic stack of amorphous Zn₀.₇Zr₀.₃O₁.₃ and GaN(0001), with two interfaces", "formula": "Ga120Zn39Zr17H18N120O82", "method": "Quenched from the melt with the learned potential PET-MAD, and partly relaxed in r²SCAN with the channel's inner planes held. The barriers use this stack's line-up, HSE06 edges for the channel, and dielectric-dependent PBE0 edges for the vibrating glass. The channel is two mirrored halves, whose backs are capped with hydrogen and face each other across a gap.", "check_against_measurements": {"summary": "Barriers for holes were compared with 18 photoemission values from three groups, mostly of simple oxides on GaN. A change of insulator within one group's values was 0.63 eV off, against 1.03 eV for predicting no change, but among the metal oxides alone it was hardly better than predicting no change. Barriers for electrons failed the same check (1.6 eV off, no better than no change), and oxynitrides, the interface's own dipole and the other properties are unchecked.", "properties": {"barrier for holes": {"bar": "missed, with an error in a change of 0.63 eV, where 0.5 was allowed and predicting no change gives 1.03", "least_change_taken_as_resolved": "0.65 eV"}}, "failed": {"barrier for electrons": "an error in a change of 1.63 eV, against a bar of 0.50 and 1.60 for predicting no change"}}, "known_limit": "Against 12 measured cases on GaN and SiC, ten of this method's conduction edges were within about 0.8 eV, as often high as low. MgO's was about 3 eV too low, and that of an oxide of Al and Ti 1.5 eV too high. So a change in the barrier for electrons between insulators was no better than predicting none.", "caveats": ["By our own rule, a cell is partly crystallised if its cations' strongest Bragg peak is over half a perfect crystal's. Glassy ones have 0.15 to 0.4 of it, and some lie between.", "The hybrid's gaps of these glasses can miss those of real films by about 2 eV either way. Silica's is 9.9 eV against a measured 8.9 (Afanas'ev and Stesmans, 2000), and MgO's barriers on GaN are 2.3 eV for holes and 0.1 for electrons, against a measured 1.2 and 2.8 (Supardan and colleagues, 2019)."], "against_photoemission": "This very pair wasn't compared. In the check's ZnO on GaN, the barrier for holes is 0.71 eV below one group's measured value. This design may miss by another amount.", "quench_ps": 14.1, "partly_crystallised": false, "strongest_bragg_peak_of_the_cations": 0.41, "barriers_ev": {"electrons": 0.503, "holes": 0.544}, "r2scan_gap_at_one_k_point_ev": 2.155, "largest_force_left_ev_angstrom": 0.187, "structure_from_learned_potential": {"lattice_angstrom": [[9.567, 5.524, 0.0], [-9.567, 5.524, 0.0], [0.0, 0.0, 46.804]], "sites_fractional": [["Ga", 0.9996, 0.5003, 0.5991], ["Ga", 0.1672, 0.8342, 0.6015], ["Ga", 0.0042, 0.005, 0.598], ["Ga", 0.1709, 0.3371, 0.5988], ["Ga", 0.3359, 0.669, 0.5986], ["Ga", 0.3375, 0.1683, 0.5988], ["Ga", 0.5014, 0.504, 0.6011], ["Ga", 0.6674, 0.8348, 0.5979], ["Ga", 0.4985, 0.9996, 0.5991], ["Ga", 0.6673, 0.3353, 0.5998], ["Ga", 0.8341, 0.667, 0.6012], ["Ga", 0.8356, 0.1703, 0.5992], ["N", 0.1672, 0.6689, 0.5864], ["N", 0.3317, 0.9984, 0.586], ["N", 0.1717, 0.1703, 0.5852], ["N", 0.3367, 0.5036, 0.5855], ["N", 0.5011, 0.8358, 0.585], ["N", 0.5021, 0.3371, 0.5862], ["N", 0.6693, 0.668, 0.5862], ["N", 0.8354, 0.0031, 0.5855], ["N", 0.6663, 0.1674, 0.5862], ["N", 0.8334, 0.5014, 0.586], ["N", 0.0012, 0.8339, 0.5868], ["N", 0.0022, 0.3352, 0.5855], ["Ga", 0.1668, 0.6673, 0.5444], ["Ga", 0.3326, 0.9993, 0.5441], ["Ga", 0.1676, 0.1674, 0.5437], ["Ga", 0.3343, 0.5005, 0.544], ["Ga", 0.5, 0.8337, 0.5436], ["Ga", 0.5005, 0.3343, 0.5443], ["Ga", 0.6671, 0.6662, 0.5444], ["Ga", 0.8336, 0.0006, 0.5438], ["Ga", 0.6666, 0.1668, 0.5442], ["Ga", 0.8332, 0.5003, 0.5443], ["Ga", 0.0002, 0.8327, 0.5446], ["Ga", 0.0004, 0.3336, 0.5439], ["N", 0.0, 0.5, 0.5303], ["N", 0.1667, 0.8333, 0.5303], ["N", 0.0, 0.0, 0.5303], ["N", 0.1667, 0.3333, 0.5303], ["N", 0.3333, 0.6667, 0.5303], ["N", 0.3333, 0.1667, 0.5303], ["N", 0.5, 0.5, 0.5303], ["N", 0.6667, 0.8333, 0.5303], ["N", 0.5, 0.0, 0.5303], ["N", 0.6667, 0.3333, 0.5303], ["N", 0.8333, 0.6667, 0.5303], ["N", 0.8333, 0.1667, 0.5303], ["Ga", 0.0, 0.5, 0.4885], ["Ga", 0.1667, 0.8333, 0.4885], ["Ga", 0.0, 0.0, 0.4885], ["Ga", 0.1667, 0.3333, 0.4885], ["Ga", 0.3333, 0.6667, 0.4885], ["Ga", 0.3333, 0.1667, 0.4885], ["Ga", 0.5, 0.5, 0.4885], ["Ga", 0.6667, 0.8333, 0.4885], ["Ga", 0.5, 0.0, 0.4885], ["Ga", 0.6667, 0.3333, 0.4885], ["Ga", 0.8333, 0.6667, 0.4885], ["Ga", 0.8333, 0.1667, 0.4885], ["N", 0.1667, 0.6667, 0.4748], ["N", 0.3333, 1.0, 0.4748], ["N", 0.1667, 0.1667, 0.4748], ["N", 0.3333, 0.5, 0.4748], ["N", 0.5, 0.8333, 0.4748], ["N", 0.5, 0.3333, 0.4748], ["N", 0.6667, 0.6667, 0.4748], ["N", 0.8333, 1.0, 0.4748], ["N", 0.6667, 0.1667, 0.4748], ["N", 0.8333, 0.5, 0.4748], ["N", 0.0, 0.8333, 0.4748], ["N", 1.0, 0.3333, 0.4748], ["Ga", 0.1667, 0.6667, 0.433], ["Ga", 0.3333, 1.0, 0.433], ["Ga", 0.1667, 0.1667, 0.433], ["Ga", 0.3333, 0.5, 0.433], ["Ga", 0.5, 0.8333, 0.433], ["Ga", 0.5, 0.3333, 0.433], ["Ga", 0.6667, 0.6667, 0.433], ["Ga", 0.8333, 1.0, 0.433], ["Ga", 0.6667, 0.1667, 0.433], ["Ga", 0.8333, 0.5, 0.433], ["Ga", 0.0, 0.8333, 0.433], ["Ga", 1.0, 0.3333, 0.433], ["N", 0.0, 0.5, 0.4193], ["N", 0.1667, 0.8333, 0.4193], ["N", 0.0, 0.0, 0.4193], ["N", 0.1667, 0.3333, 0.4193], ["N", 0.3333, 0.6667, 0.4193], ["N", 0.3333, 0.1667, 0.4193], ["N", 0.5, 0.5, 0.4193], ["N", 0.6667, 0.8333, 0.4193], ["N", 0.5, 0.0, 0.4193], ["N", 0.6667, 0.3333, 0.4193], ["N", 0.8333, 0.6667, 0.4193], ["N", 0.8333, 0.1667, 0.4193], ["Ga", 0.0, 0.5, 0.3775], ["Ga", 0.1667, 0.8333, 0.3775], ["Ga", 0.0, 0.0, 0.3775], ["Ga", 0.1667, 0.3333, 0.3775], ["Ga", 0.3333, 0.6667, 0.3775], ["Ga", 0.3333, 0.1667, 0.3775], ["Ga", 0.5, 0.5, 0.3775], ["Ga", 0.6667, 0.8333, 0.3775], ["Ga", 0.5, 0.0, 0.3775], ["Ga", 0.6667, 0.3333, 0.3775], ["Ga", 0.8333, 0.6667, 0.3775], ["Ga", 0.8333, 0.1667, 0.3775], ["N", 0.1667, 0.6667, 0.3638], ["N", 0.3333, 1.0, 0.3638], ["N", 0.1667, 0.1667, 0.3638], ["N", 0.3333, 0.5, 0.3638], ["N", 0.5, 0.8333, 0.3638], ["N", 0.5, 0.3333, 0.3638], ["N", 0.6667, 0.6667, 0.3638], ["N", 0.8333, 1.0, 0.3638], ["N", 0.6667, 0.1667, 0.3638], ["N", 0.8333, 0.5, 0.3638], ["N", 0.0, 0.8333, 0.3638], ["N", 1.0, 0.3333, 0.3638], ["H", 0.3333, 1.0, 0.342], ["H", 0.1667, 0.1667, 0.342], ["H", 0.3333, 0.5, 0.342], ["H", 0.5, 0.8333, 0.342], ["H", 0.6667, 0.6667, 0.342], ["H", 0.6667, 0.1667, 0.342], ["H", 0.8333, 0.5, 0.342], ["H", 0.0, 0.8333, 0.342], ["H", 1.0, 0.3333, 0.342], ["Ga", 0.0008, 0.5036, 0.0007], ["Ga", 0.1701, 0.8386, 0.9966], ["Ga", 1.0, 0.0023, 0.0007], ["Ga", 0.1648, 0.3353, 0.0015], ["Ga", 0.3348, 0.6709, 0.9999], ["Ga", 0.3371, 0.1705, 0.0007], ["Ga", 0.5045, 0.5049, 0.0004], ["Ga", 0.6684, 0.8358, 0.9993], ["Ga", 0.5006, 0.0018, 0.0009], ["Ga", 0.6694, 0.3397, 0.0013], ["Ga", 0.8331, 0.6704, 0.0004], ["Ga", 0.8355, 0.1699, 0.0007], ["N", 0.1685, 0.6715, 0.0128], ["N", 0.3338, 0.0019, 0.0134], ["N", 0.1682, 0.1692, 0.0138], ["N", 0.3346, 0.5031, 0.0132], ["N", 0.502, 0.8349, 0.0135], ["N", 0.502, 0.3378, 0.0142], ["N", 0.6677, 0.6714, 0.0142], ["N", 0.8327, 0.0018, 0.0139], ["N", 0.6681, 0.1704, 0.0136], ["N", 0.8359, 0.5051, 0.0142], ["N", 0.0032, 0.8362, 0.0126], ["N", 0.9996, 0.3366, 0.0144], ["Ga", 0.1672, 0.668, 0.0549], ["Ga", 0.3327, 0.9995, 0.0552], ["Ga", 0.167, 0.1668, 0.0556], ["Ga", 0.3339, 0.5008, 0.0553], ["Ga", 0.5006, 0.8333, 0.0554], ["Ga", 0.5002, 0.3339, 0.0558], ["Ga", 0.6669, 0.6675, 0.0556], ["Ga", 0.8329, 0.9999, 0.0555], ["Ga", 0.6669, 0.1671, 0.0555], ["Ga", 0.8339, 0.5008, 0.0557], ["Ga", 0.0012, 0.8336, 0.0548], ["Ga", 0.9998, 0.3338, 0.0559], ["N", 0.0, 0.5, 0.0692], ["N", 0.1667, 0.8333, 0.0692], ["N", 0.0, 0.0, 0.0692], ["N", 0.1667, 0.3333, 0.0692], ["N", 0.3333, 0.6667, 0.0692], ["N", 0.3333, 0.1667, 0.0692], ["N", 0.5, 0.5, 0.0692], ["N", 0.6667, 0.8333, 0.0692], ["N", 0.5, 0.0, 0.0692], ["N", 0.6667, 0.3333, 0.0692], ["N", 0.8333, 0.6667, 0.0692], ["N", 0.8333, 0.1667, 0.0692], ["Ga", 0.0, 0.5, 0.111], ["Ga", 0.1667, 0.8333, 0.111], ["Ga", 0.0, 0.0, 0.111], ["Ga", 0.1667, 0.3333, 0.111], ["Ga", 0.3333, 0.6667, 0.111], ["Ga", 0.3333, 0.1667, 0.111], ["Ga", 0.5, 0.5, 0.111], ["Ga", 0.6667, 0.8333, 0.111], ["Ga", 0.5, 0.0, 0.111], ["Ga", 0.6667, 0.3333, 0.111], ["Ga", 0.8333, 0.6667, 0.111], ["Ga", 0.8333, 0.1667, 0.111], ["N", 0.1667, 0.6667, 0.1247], ["N", 0.3333, 1.0, 0.1247], ["N", 0.1667, 0.1667, 0.1247], ["N", 0.3333, 0.5, 0.1247], ["N", 0.5, 0.8333, 0.1247], ["N", 0.5, 0.3333, 0.1247], ["N", 0.6667, 0.6667, 0.1247], ["N", 0.8333, 1.0, 0.1247], ["N", 0.6667, 0.1667, 0.1247], ["N", 0.8333, 0.5, 0.1247], ["N", 0.0, 0.8333, 0.1247], ["N", 1.0, 0.3333, 0.1247], ["Ga", 0.1667, 0.6667, 0.1665], ["Ga", 0.3333, 1.0, 0.1665], ["Ga", 0.1667, 0.1667, 0.1665], ["Ga", 0.3333, 0.5, 0.1665], ["Ga", 0.5, 0.8333, 0.1665], ["Ga", 0.5, 0.3333, 0.1665], ["Ga", 0.6667, 0.6667, 0.1665], ["Ga", 0.8333, 1.0, 0.1665], ["Ga", 0.6667, 0.1667, 0.1665], ["Ga", 0.8333, 0.5, 0.1665], ["Ga", 0.0, 0.8333, 0.1665], ["Ga", 1.0, 0.3333, 0.1665], ["N", 0.0, 0.5, 0.1801], ["N", 0.1667, 0.8333, 0.1801], ["N", 0.0, 0.0, 0.1801], ["N", 0.1667, 0.3333, 0.1801], ["N", 0.3333, 0.6667, 0.1801], ["N", 0.3333, 0.1667, 0.1801], ["N", 0.5, 0.5, 0.1801], ["N", 0.6667, 0.8333, 0.1801], ["N", 0.5, 0.0, 0.1801], ["N", 0.6667, 0.3333, 0.1801], ["N", 0.8333, 0.6667, 0.1801], ["N", 0.8333, 0.1667, 0.1801], ["Ga", 0.0, 0.5, 0.222], ["Ga", 0.1667, 0.8333, 0.222], ["Ga", 0.0, 0.0, 0.222], ["Ga", 0.1667, 0.3333, 0.222], ["Ga", 0.3333, 0.6667, 0.222], ["Ga", 0.3333, 0.1667, 0.222], ["Ga", 0.5, 0.5, 0.222], ["Ga", 0.6667, 0.8333, 0.222], ["Ga", 0.5, 0.0, 0.222], ["Ga", 0.6667, 0.3333, 0.222], ["Ga", 0.8333, 0.6667, 0.222], ["Ga", 0.8333, 0.1667, 0.222], ["N", 0.1667, 0.6667, 0.2356], ["N", 0.3333, 1.0, 0.2356], ["N", 0.1667, 0.1667, 0.2356], ["N", 0.3333, 0.5, 0.2356], ["N", 0.5, 0.8333, 0.2356], ["N", 0.5, 0.3333, 0.2356], ["N", 0.6667, 0.6667, 0.2356], ["N", 0.8333, 1.0, 0.2356], ["N", 0.6667, 0.1667, 0.2356], ["N", 0.8333, 0.5, 0.2356], ["N", 0.0, 0.8333, 0.2356], ["N", 1.0, 0.3333, 0.2356], ["H", 0.3333, 1.0, 0.2574], ["H", 0.1667, 0.1667, 0.2574], ["H", 0.3333, 0.5, 0.2574], ["H", 0.5, 0.8333, 0.2574], ["H", 0.6667, 0.6667, 0.2574], ["H", 0.6667, 0.1667, 0.2574], ["H", 0.8333, 0.5, 0.2574], ["H", 0.0, 0.8333, 0.2574], ["H", 1.0, 0.3333, 0.2574], ["Zr", 0.6765, 0.1789, 0.8834], ["O", 0.1552, 0.3382, 0.9616], ["O", 0.5156, 0.5462, 0.7455], ["Zr", 0.4914, 0.8492, 0.9318], ["O", 0.9972, 0.2049, 0.6916], ["O", 0.0129, 0.0196, 0.6376], ["O", 0.3406, 0.2329, 0.8589], ["Zn", 0.5093, 0.3497, 0.6607], ["O", 0.1669, 0.3199, 0.7948], ["Zr", 0.3071, 0.8419, 0.8609], ["O", 0.9928, 0.1787, 0.9109], ["Zn", 0.6606, 0.1789, 0.945], ["Zn", 0.6906, 0.6736, 0.8307], ["O", 0.5097, 0.6825, 0.6874], ["O", 0.9831, 0.04, 0.7372], ["O", 0.8379, 0.1755, 0.6393], ["Zn", 0.0192, 0.3386, 0.6575], ["O", 0.0079, 0.7266, 0.8036], ["O", 0.2848, 0.3739, 0.9113], ["Zn", 0.1568, 0.18, 0.7114], ["O", 0.1672, 0.5136, 0.6828], ["Zn", 0.8336, 0.5337, 0.8691], ["Zn", 0.8786, 0.8434, 0.7194], ["O", 0.6397, 0.4969, 0.6904], ["O", 0.6618, 0.8421, 0.6373], ["O", 0.6023, 0.177, 0.8086], ["Zn", 0.0287, 0.7532, 0.7638], ["O", 0.5037, 0.5098, 0.6404], ["Zn", 0.9987, 0.8536, 0.6579], ["Zn", 0.5039, 0.3335, 0.9415], ["O", 0.9789, 0.5038, 0.8554], ["O", 0.4012, 0.5551, 0.7989], ["Zr", 0.4114, 0.5371, 0.8845], ["O", 0.488, 0.8818, 0.8016], ["O", 0.8593, 0.4281, 0.6974], ["O", 0.8227, 0.8565, 0.907], ["Zn", 0.7798, 0.5269, 0.7186], ["Zn", 0.9621, 0.8046, 0.8918], ["Zn", 0.8397, 0.5053, 0.9414], ["Zn", 0.8329, 0.4923, 0.6585], ["Zn", 0.2985, 0.8417, 0.7931], ["O", 0.8424, 0.6152, 0.9085], ["O", 0.8626, 0.6929, 0.7424], ["O", 0.7835, 0.1199, 0.8585], ["Zr", 0.2971, 0.4741, 0.7602], ["Zn", 0.6614, 0.1616, 0.6562], ["O", 0.507, 0.5306, 0.8488], ["Zn", 0.2073, 0.166, 0.7773], ["Zn", 0.6713, 0.6104, 0.7705], ["O", 0.7233, 0.8815, 0.7388], ["Zn", 0.1693, 0.6548, 0.657], ["O", 0.0535, 0.9979, 0.7941], ["O", 0.5597, 0.479, 0.9066], ["O", 0.3487, 0.8506, 0.6888], ["O", 0.676, 0.0091, 0.6835], ["Zr", 0.0055, 0.3521, 0.9318], ["Zn", 0.0264, 0.5706, 0.8174], ["Zr", 0.6999, 0.3566, 0.7864], ["Zn", 0.5065, 0.312, 0.8828], ["O", 0.3438, 0.8576, 0.9087], ["O", 0.3527, 0.6759, 0.8684], ["O", 0.8206, 0.3146, 0.9148], ["O", 0.2821, 0.2851, 0.7434], ["Zr", 0.3359, 0.0169, 0.6699], ["O", 0.3458, 0.6841, 0.6381], ["Zn", 0.1407, 0.5152, 0.8691], ["O", 0.5131, 0.9984, 0.9616], ["Zn", 0.4246, 0.1419, 0.8267], ["O", 0.6787, 0.841, 0.9586], ["O", 0.9968, 0.4974, 0.6387], ["Zr", 0.6871, 0.6581, 0.9295], ["Zn", 0.316, 0.0146, 0.9302], ["O", 0.3416, 0.1796, 0.9612], ["Zn", 0.8377, 0.0011, 0.6542], ["O", 0.7561, 0.779, 0.7935], ["O", 0.0157, 0.0258, 0.8581], ["Zn", 0.1726, 0.1715, 0.9458], ["Zn", 0.0254, 0.4225, 0.7123], ["Zn", 0.4327, 0.7092, 0.8235], ["O", 0.1273, 0.8359, 0.871], ["O", 0.6679, 0.3328, 0.6398], ["O", 0.3427, 0.6747, 0.9594], ["O", 0.6686, 0.0133, 0.9145], ["O", 0.52, 0.6911, 0.9146], ["O", 0.1899, 0.0747, 0.9114], ["Zn", 0.1742, 0.6848, 0.9383], ["Zn", 0.9798, 0.301, 0.781], ["O", 0.3459, 0.1624, 0.6385], ["Zr", 0.3349, 0.3799, 0.8236], ["O", 0.6756, 0.3413, 0.8649], ["O", 0.6789, 0.5045, 0.803], ["O", 0.174, 0.024, 0.687], ["O", 0.2196, 0.8376, 0.7564], ["Zn", 0.6709, 0.2531, 0.715], ["O", 0.4886, 0.995, 0.6393], ["O", 0.8296, 0.1002, 0.7943], ["O", 0.7806, 0.1937, 0.7366], ["O", 0.3328, 0.3266, 0.6858], ["O", 0.5089, 0.51, 0.9605], ["O", 0.5029, 0.0211, 0.8579], ["O", 0.1371, 0.5302, 0.9123], ["O", 0.9014, 0.418, 0.7912], ["O", 0.6725, 0.3485, 0.9615], ["O", 0.3788, 0.2525, 0.8011], ["Zn", 0.8144, 0.9535, 0.8651], ["O", 0.1655, 0.8325, 0.6427], ["O", 0.9977, 0.5019, 0.9608], ["O", 0.8409, 0.1752, 0.9606], ["O", 0.6456, 0.366, 0.7449], ["O", 0.8622, 0.7257, 0.8525], ["O", 0.6536, 0.8459, 0.8406], ["O", 0.2356, 0.6994, 0.8246], ["O", 0.512, 0.1781, 0.9136], ["Zn", 0.5436, 0.722, 0.7286], ["Zr", 0.0511, 0.8793, 0.8312], ["Zn", 0.6705, 0.6601, 0.6651], ["Zn", 0.335, 0.4973, 0.9461], ["Zn", 0.1876, 0.1814, 0.6556], ["Zr", 0.5045, 0.8296, 0.6641], ["O", 0.2168, 0.3872, 0.8588], ["O", 0.8412, 0.6645, 0.6413], ["Zn", 0.4721, 0.3933, 0.7188], ["Zr", 0.654, 0.0256, 0.8222], ["O", 0.8418, 0.8505, 0.6809], ["O", 0.9931, 0.0211, 0.9616], ["Zr", 0.8421, 0.0096, 0.9351], ["Zr", 0.8683, 0.9598, 0.7762], ["Zr", 0.8223, 0.073, 0.7148], ["O", 0.0952, 0.4087, 0.7481], ["O", 0.2664, 0.9535, 0.8255], ["O", 0.1779, 0.3386, 0.6381], ["O", 0.3567, 0.6656, 0.7429], ["Zn", 0.2962, 0.7815, 0.7269], ["O", 0.519, 0.1684, 0.6875], ["Zn", 0.3319, 0.4919, 0.6671], ["O", 0.8072, 0.6551, 0.9617], ["O", 0.1873, 0.8443, 0.9572], ["Zr", 0.1615, 0.1882, 0.8825]]}, "structure_after_r2scan": {"lattice_angstrom": [[9.567, 5.524, 0.0], [-9.567, 5.524, 0.0], [0.0, 0.0, 46.804]], "sites_fractional": [["Ga", 0.9969, 0.4996, 0.5997], ["Ga", 0.1659, 0.8326, 0.6012], ["Ga", 0.0032, 0.0043, 0.5984], ["Ga", 0.17, 0.3355, 0.5994], ["Ga", 0.334, 0.6669, 0.5988], ["Ga", 0.3355, 0.1657, 0.5987], ["Ga", 0.5003, 0.5022, 0.6008], ["Ga", 0.6666, 0.8339, 0.5984], ["Ga", 0.4967, 0.9969, 0.5991], ["Ga", 0.6653, 0.3333, 0.5995], ["Ga", 0.8346, 0.6676, 0.6003], ["Ga", 0.834, 0.1685, 0.5995], ["N", 0.1653, 0.6668, 0.5865], ["N", 0.3311, 0.9968, 0.5857], ["N", 0.1706, 0.1696, 0.5853], ["N", 0.3349, 0.5017, 0.5856], ["N", 0.4998, 0.8336, 0.5851], ["N", 0.5001, 0.3349, 0.586], ["N", 0.6682, 0.6675, 0.5861], ["N", 0.8343, 0.0021, 0.5857], ["N", 0.665, 0.1652, 0.5862], ["N", 0.8318, 0.5, 0.5858], ["N", 0.0018, 0.8349, 0.5863], ["N", 0.0012, 0.3346, 0.5861], ["Ga", 0.1664, 0.667, 0.5445], ["Ga", 0.3326, 0.9991, 0.5441], ["Ga", 0.1675, 0.1674, 0.5439], ["Ga", 0.3339, 0.5002, 0.5442], ["Ga", 0.5, 0.8335, 0.5438], ["Ga", 0.5002, 0.334, 0.5443], ["Ga", 0.6669, 0.6664, 0.5444], ["Ga", 0.8334, 0.0004, 0.544], ["Ga", 0.6664, 0.1665, 0.5443], ["Ga", 0.8331, 0.5002, 0.5442], ["Ga", 0.0004, 0.8332, 0.5445], ["Ga", 0.0004, 0.3337, 0.5443], ["N", 0.0, 0.5, 0.5303], ["N", 0.1667, 0.8333, 0.5303], ["N", 0.0, 0.0, 0.5303], ["N", 0.1667, 0.3333, 0.5303], ["N", 0.3333, 0.6667, 0.5303], ["N", 0.3333, 0.1667, 0.5303], ["N", 0.5, 0.5, 0.5303], ["N", 0.6667, 0.8333, 0.5303], ["N", 0.5, 0.0, 0.5303], ["N", 0.6667, 0.3333, 0.5303], ["N", 0.8333, 0.6667, 0.5303], ["N", 0.8333, 0.1667, 0.5303], ["Ga", 0.0, 0.5, 0.4885], ["Ga", 0.1667, 0.8333, 0.4885], ["Ga", 0.0, 0.0, 0.4885], ["Ga", 0.1667, 0.3333, 0.4885], ["Ga", 0.3333, 0.6667, 0.4885], ["Ga", 0.3333, 0.1667, 0.4885], ["Ga", 0.5, 0.5, 0.4885], ["Ga", 0.6667, 0.8333, 0.4885], ["Ga", 0.5, 0.0, 0.4885], ["Ga", 0.6667, 0.3333, 0.4885], ["Ga", 0.8333, 0.6667, 0.4885], ["Ga", 0.8333, 0.1667, 0.4885], ["N", 0.1667, 0.6667, 0.4748], ["N", 0.3333, 1.0, 0.4748], ["N", 0.1667, 0.1667, 0.4748], ["N", 0.3333, 0.5, 0.4748], ["N", 0.5, 0.8333, 0.4748], ["N", 0.5, 0.3333, 0.4748], ["N", 0.6667, 0.6667, 0.4748], ["N", 0.8333, 1.0, 0.4748], ["N", 0.6667, 0.1667, 0.4748], ["N", 0.8333, 0.5, 0.4748], ["N", 0.0, 0.8333, 0.4748], ["N", 1.0, 0.3333, 0.4748], ["Ga", 0.1667, 0.6667, 0.433], ["Ga", 0.3333, 1.0, 0.433], ["Ga", 0.1667, 0.1667, 0.433], ["Ga", 0.3333, 0.5, 0.433], ["Ga", 0.5, 0.8333, 0.433], ["Ga", 0.5, 0.3333, 0.433], ["Ga", 0.6667, 0.6667, 0.433], ["Ga", 0.8333, 1.0, 0.433], ["Ga", 0.6667, 0.1667, 0.433], ["Ga", 0.8333, 0.5, 0.433], ["Ga", 0.0, 0.8333, 0.433], ["Ga", 1.0, 0.3333, 0.433], ["N", 0.0, 0.5, 0.4193], ["N", 0.1667, 0.8333, 0.4193], ["N", 0.0, 0.0, 0.4193], ["N", 0.1667, 0.3333, 0.4193], ["N", 0.3333, 0.6667, 0.4193], ["N", 0.3333, 0.1667, 0.4193], ["N", 0.5, 0.5, 0.4193], ["N", 0.6667, 0.8333, 0.4193], ["N", 0.5, 0.0, 0.4193], ["N", 0.6667, 0.3333, 0.4193], ["N", 0.8333, 0.6667, 0.4193], ["N", 0.8333, 0.1667, 0.4193], ["Ga", 0.0, 0.5, 0.3775], ["Ga", 0.1667, 0.8333, 0.3775], ["Ga", 0.0, 0.0, 0.3775], ["Ga", 0.1667, 0.3333, 0.3775], ["Ga", 0.3333, 0.6667, 0.3775], ["Ga", 0.3333, 0.1667, 0.3775], ["Ga", 0.5, 0.5, 0.3775], ["Ga", 0.6667, 0.8333, 0.3775], ["Ga", 0.5, 0.0, 0.3775], ["Ga", 0.6667, 0.3333, 0.3775], ["Ga", 0.8333, 0.6667, 0.3775], ["Ga", 0.8333, 0.1667, 0.3775], ["N", 0.1667, 0.6667, 0.3638], ["N", 0.3333, 1.0, 0.3638], ["N", 0.1667, 0.1667, 0.3638], ["N", 0.3333, 0.5, 0.3638], ["N", 0.5, 0.8333, 0.3638], ["N", 0.5, 0.3333, 0.3638], ["N", 0.6667, 0.6667, 0.3638], ["N", 0.8333, 1.0, 0.3638], ["N", 0.6667, 0.1667, 0.3638], ["N", 0.8333, 0.5, 0.3638], ["N", 0.0, 0.8333, 0.3638], ["N", 1.0, 0.3333, 0.3638], ["H", 0.3333, 1.0, 0.342], ["H", 0.1667, 0.1667, 0.342], ["H", 0.3333, 0.5, 0.342], ["H", 0.5, 0.8333, 0.342], ["H", 0.6667, 0.6667, 0.342], ["H", 0.6667, 0.1667, 0.342], ["H", 0.8333, 0.5, 0.342], ["H", 0.0, 0.8333, 0.342], ["H", 1.0, 0.3333, 0.342], ["Ga", 0.9992, 0.4994, 0.0004], ["Ga", 0.1686, 0.8337, 0.9965], ["Ga", 0.9986, 0.9985, 0.0009], ["Ga", 0.1626, 0.331, 0.0014], ["Ga", 0.3331, 0.6664, 0.9996], ["Ga", 0.3355, 0.1666, 0.0009], ["Ga", 0.503, 0.5008, 0.0001], ["Ga", 0.6661, 0.8313, 0.9993], ["Ga", 0.4988, 0.9972, 0.0004], ["Ga", 0.6676, 0.3353, 0.0011], ["Ga", 0.8314, 0.6665, 0.0001], ["Ga", 0.8337, 0.1656, 0.0005], ["N", 0.1669, 0.6671, 0.0127], ["N", 0.3325, 0.9979, 0.0133], ["N", 0.1667, 0.1658, 0.014], ["N", 0.3331, 0.4991, 0.0131], ["N", 0.5002, 0.8309, 0.0135], ["N", 0.5009, 0.3344, 0.0142], ["N", 0.6661, 0.6676, 0.0141], ["N", 0.8309, 0.9979, 0.0139], ["N", 0.6664, 0.1662, 0.0135], ["N", 0.8345, 0.5015, 0.014], ["N", 0.0019, 0.8323, 0.0125], ["N", 0.9978, 0.3328, 0.0143], ["Ga", 0.1669, 0.6675, 0.0548], ["Ga", 0.3327, 0.999, 0.0551], ["Ga", 0.1668, 0.1665, 0.0556], ["Ga", 0.3337, 0.5003, 0.0552], ["Ga", 0.5003, 0.8329, 0.0553], ["Ga", 0.5001, 0.3337, 0.0557], ["Ga", 0.6667, 0.6671, 0.0555], ["Ga", 0.8326, 0.9994, 0.0555], ["Ga", 0.6666, 0.1665, 0.0553], ["Ga", 0.8337, 0.5005, 0.0555], ["Ga", 0.0009, 0.8329, 0.0547], ["Ga", 0.9995, 0.3334, 0.0558], ["N", 0.0, 0.5, 0.0692], ["N", 0.1667, 0.8333, 0.0692], ["N", 0.0, 0.0, 0.0692], ["N", 0.1667, 0.3333, 0.0692], ["N", 0.3333, 0.6667, 0.0692], ["N", 0.3333, 0.1667, 0.0692], ["N", 0.5, 0.5, 0.0692], ["N", 0.6667, 0.8333, 0.0692], ["N", 0.5, 0.0, 0.0692], ["N", 0.6667, 0.3333, 0.0692], ["N", 0.8333, 0.6667, 0.0692], ["N", 0.8333, 0.1667, 0.0692], ["Ga", 0.0, 0.5, 0.111], ["Ga", 0.1667, 0.8333, 0.111], ["Ga", 0.0, 0.0, 0.111], ["Ga", 0.1667, 0.3333, 0.111], ["Ga", 0.3333, 0.6667, 0.111], ["Ga", 0.3333, 0.1667, 0.111], ["Ga", 0.5, 0.5, 0.111], ["Ga", 0.6667, 0.8333, 0.111], ["Ga", 0.5, 0.0, 0.111], ["Ga", 0.6667, 0.3333, 0.111], ["Ga", 0.8333, 0.6667, 0.111], ["Ga", 0.8333, 0.1667, 0.111], ["N", 0.1667, 0.6667, 0.1247], ["N", 0.3333, 1.0, 0.1247], ["N", 0.1667, 0.1667, 0.1247], ["N", 0.3333, 0.5, 0.1247], ["N", 0.5, 0.8333, 0.1247], ["N", 0.5, 0.3333, 0.1247], ["N", 0.6667, 0.6667, 0.1247], ["N", 0.8333, 1.0, 0.1247], ["N", 0.6667, 0.1667, 0.1247], ["N", 0.8333, 0.5, 0.1247], ["N", 0.0, 0.8333, 0.1247], ["N", 1.0, 0.3333, 0.1247], ["Ga", 0.1667, 0.6667, 0.1665], ["Ga", 0.3333, 1.0, 0.1665], ["Ga", 0.1667, 0.1667, 0.1665], ["Ga", 0.3333, 0.5, 0.1665], ["Ga", 0.5, 0.8333, 0.1665], ["Ga", 0.5, 0.3333, 0.1665], ["Ga", 0.6667, 0.6667, 0.1665], ["Ga", 0.8333, 1.0, 0.1665], ["Ga", 0.6667, 0.1667, 0.1665], ["Ga", 0.8333, 0.5, 0.1665], ["Ga", 0.0, 0.8333, 0.1665], ["Ga", 1.0, 0.3333, 0.1665], ["N", 0.0, 0.5, 0.1801], ["N", 0.1667, 0.8333, 0.1801], ["N", 0.0, 0.0, 0.1801], ["N", 0.1667, 0.3333, 0.1801], ["N", 0.3333, 0.6667, 0.1801], ["N", 0.3333, 0.1667, 0.1801], ["N", 0.5, 0.5, 0.1801], ["N", 0.6667, 0.8333, 0.1801], ["N", 0.5, 0.0, 0.1801], ["N", 0.6667, 0.3333, 0.1801], ["N", 0.8333, 0.6667, 0.1801], ["N", 0.8333, 0.1667, 0.1801], ["Ga", 0.0, 0.5, 0.222], ["Ga", 0.1667, 0.8333, 0.222], ["Ga", 0.0, 0.0, 0.222], ["Ga", 0.1667, 0.3333, 0.222], ["Ga", 0.3333, 0.6667, 0.222], ["Ga", 0.3333, 0.1667, 0.222], ["Ga", 0.5, 0.5, 0.222], ["Ga", 0.6667, 0.8333, 0.222], ["Ga", 0.5, 0.0, 0.222], ["Ga", 0.6667, 0.3333, 0.222], ["Ga", 0.8333, 0.6667, 0.222], ["Ga", 0.8333, 0.1667, 0.222], ["N", 0.1667, 0.6667, 0.2356], ["N", 0.3333, 1.0, 0.2356], ["N", 0.1667, 0.1667, 0.2356], ["N", 0.3333, 0.5, 0.2356], ["N", 0.5, 0.8333, 0.2356], ["N", 0.5, 0.3333, 0.2356], ["N", 0.6667, 0.6667, 0.2356], ["N", 0.8333, 1.0, 0.2356], ["N", 0.6667, 0.1667, 0.2356], ["N", 0.8333, 0.5, 0.2356], ["N", 0.0, 0.8333, 0.2356], ["N", 1.0, 0.3333, 0.2356], ["H", 0.3333, 1.0, 0.2574], ["H", 0.1667, 0.1667, 0.2574], ["H", 0.3333, 0.5, 0.2574], ["H", 0.5, 0.8333, 0.2574], ["H", 0.6667, 0.6667, 0.2574], ["H", 0.6667, 0.1667, 0.2574], ["H", 0.8333, 0.5, 0.2574], ["H", 0.0, 0.8333, 0.2574], ["H", 1.0, 0.3333, 0.2574], ["Zr", 0.6708, 0.1639, 0.8829], ["O", 0.1496, 0.3287, 0.9616], ["O", 0.4807, 0.5015, 0.7435], ["Zr", 0.4897, 0.837, 0.9317], ["O", 0.9712, 0.1715, 0.6927], ["O", 0.0124, 0.0204, 0.6377], ["O", 0.3316, 0.2162, 0.8591], ["Zn", 0.5114, 0.3508, 0.6614], ["O", 0.1454, 0.2917, 0.7951], ["Zr", 0.2989, 0.8203, 0.8613], ["O", 0.9859, 0.1639, 0.9105], ["Zn", 0.6568, 0.1684, 0.9446], ["Zn", 0.6777, 0.6714, 0.8352], ["O", 0.4982, 0.6698, 0.6866], ["O", 0.9536, 0.0059, 0.7393], ["O", 0.8348, 0.174, 0.6397], ["Zn", 0.0128, 0.3368, 0.6571], ["O", 0.9929, 0.6965, 0.8033], ["O", 0.2778, 0.357, 0.9118], ["Zn", 0.1172, 0.1341, 0.7122], ["O", 0.1565, 0.498, 0.6831], ["Zn", 0.8202, 0.5109, 0.8695], ["Zn", 0.8595, 0.8144, 0.718], ["O", 0.6723, 0.507, 0.6843], ["O", 0.6609, 0.8423, 0.6378], ["O", 0.5801, 0.1361, 0.8052], ["Zn", 0.0202, 0.7318, 0.7635], ["O", 0.5016, 0.5074, 0.6399], ["Zn", 0.9944, 0.8522, 0.6576], ["Zn", 0.4995, 0.3212, 0.9412], ["O", 0.9583, 0.4711, 0.8556], ["O", 0.3882, 0.517, 0.7966], ["Zr", 0.4015, 0.5171, 0.8843], ["O", 0.4675, 0.8389, 0.8053], ["O", 0.8449, 0.3986, 0.6981], ["O", 0.8198, 0.8422, 0.9081], ["Zn", 0.7606, 0.5046, 0.7192], ["Zn", 0.9535, 0.7856, 0.8921], ["Zn", 0.8368, 0.4968, 0.9419], ["Zn", 0.8208, 0.4906, 0.6597], ["Zn", 0.2822, 0.8085, 0.7935], ["O", 0.83, 0.5961, 0.9084], ["O", 0.8675, 0.6772, 0.7395], ["O", 0.7801, 0.1142, 0.857], ["Zr", 0.2674, 0.4331, 0.7584], ["Zn", 0.6563, 0.1574, 0.6556], ["O", 0.4908, 0.5122, 0.8474], ["Zn", 0.1678, 0.1251, 0.7777], ["Zn", 0.5854, 0.5431, 0.7782], ["O", 0.6945, 0.8482, 0.7388], ["Zn", 0.1661, 0.6485, 0.6577], ["O", 0.0197, 0.9541, 0.7947], ["O", 0.5505, 0.4633, 0.9057], ["O", 0.3357, 0.835, 0.6884], ["O", 0.6642, 0.0018, 0.6851], ["Zr", 0.9998, 0.3399, 0.9314], ["Zn", 0.9968, 0.5318, 0.817], ["Zr", 0.6825, 0.307, 0.7805], ["Zn", 0.4955, 0.2911, 0.883], ["O", 0.3373, 0.8387, 0.9086], ["O", 0.3423, 0.6545, 0.8673], ["O", 0.8139, 0.2983, 0.9145], ["O", 0.2486, 0.239, 0.7429], ["Zr", 0.3261, 0.0057, 0.6689], ["O", 0.341, 0.679, 0.6382], ["Zn", 0.1272, 0.4946, 0.8679], ["O", 0.509, 0.9875, 0.9612], ["Zn", 0.4118, 0.1145, 0.824], ["O", 0.6718, 0.8305, 0.9586], ["O", 0.9894, 0.4973, 0.6394], ["Zr", 0.6795, 0.643, 0.9291], ["Zn", 0.3125, 0.0013, 0.9308], ["O", 0.3384, 0.172, 0.9615], ["Zn", 0.8427, 0.0082, 0.6566], ["O", 0.71, 0.7244, 0.794], ["O", 0.0155, 0.0064, 0.8584], ["Zn", 0.1704, 0.1632, 0.9459], ["Zn", 0.0106, 0.3992, 0.7119], ["Zn", 0.3853, 0.6545, 0.8221], ["O", 0.1161, 0.808, 0.8716], ["O", 0.6618, 0.3259, 0.6391], ["O", 0.3398, 0.6649, 0.9593], ["O", 0.6656, 0.9991, 0.914], ["O", 0.5125, 0.6763, 0.9138], ["O", 0.1853, 0.0596, 0.9122], ["Zn", 0.1732, 0.6751, 0.9373], ["Zn", 0.9566, 0.2594, 0.7818], ["O", 0.3382, 0.1519, 0.6383], ["Zr", 0.3144, 0.346, 0.8238], ["O", 0.6613, 0.3194, 0.8643], ["O", 0.6405, 0.4329, 0.7992], ["O", 0.1617, 0.011, 0.6869], ["O", 0.2132, 0.8144, 0.7567], ["Zn", 0.6624, 0.2293, 0.7125], ["O", 0.4849, 0.9876, 0.6392], ["O", 0.8049, 0.0567, 0.7937], ["O", 0.7475, 0.1642, 0.7404], ["O", 0.3414, 0.3201, 0.6856], ["O", 0.5053, 0.5005, 0.9602], ["O", 0.4961, 0.999, 0.8584], ["O", 0.1315, 0.5163, 0.9116], ["O", 0.8837, 0.3823, 0.79], ["O", 0.6685, 0.3386, 0.9614], ["O", 0.3384, 0.2079, 0.8011], ["Zn", 0.8256, 0.9627, 0.8654], ["O", 0.1653, 0.8299, 0.642], ["O", 0.9944, 0.492, 0.9605], ["O", 0.8369, 0.1647, 0.9605], ["O", 0.6089, 0.3315, 0.74], ["O", 0.8515, 0.7008, 0.8526], ["O", 0.6663, 0.8414, 0.8432], ["O", 0.2078, 0.6613, 0.8246], ["O", 0.5046, 0.1625, 0.9141], ["Zn", 0.5183, 0.6827, 0.728], ["Zr", 0.0374, 0.8467, 0.8313], ["Zn", 0.6726, 0.6629, 0.6627], ["Zn", 0.3298, 0.4859, 0.946], ["Zn", 0.1894, 0.1804, 0.6566], ["Zr", 0.5006, 0.8238, 0.6642], ["O", 0.2041, 0.3647, 0.859], ["O", 0.8455, 0.6715, 0.6398], ["Zn", 0.4404, 0.3314, 0.7218], ["Zr", 0.6363, 0.994, 0.8234], ["O", 0.8337, 0.8487, 0.6807], ["O", 0.9909, 0.0132, 0.9618], ["Zr", 0.8382, 0.9964, 0.9354], ["Zr", 0.8302, 0.9058, 0.7767], ["Zr", 0.798, 0.048, 0.7181], ["O", 0.0673, 0.3621, 0.7469], ["O", 0.2552, 0.9236, 0.8259], ["O", 0.1742, 0.3348, 0.6389], ["O", 0.3279, 0.6272, 0.7425], ["Zn", 0.2832, 0.7556, 0.726], ["O", 0.5073, 0.1561, 0.6864], ["Zn", 0.3318, 0.485, 0.6681], ["O", 0.8027, 0.6464, 0.9615], ["O", 0.1859, 0.834, 0.9572], ["Zr", 0.1545, 0.1691, 0.8832]]}, "definitions": "The barrier for holes is the channel's valence edge less the insulator's, and that for electrons is the insulator's conduction edge less the channel's. By our own rule, the glass's valence edge passes over one filled level for every 20 anions, which in oxides usually puts it 0.2 to 0.7 eV under the highest, and with nitrogen can put it further. Its conduction edge passes over up to as many empty levels that are spread over fewer than ten atoms.", "run_times": ["r²SCAN and HSE06 on the channel's crystal (4 atoms): 11 s on 16 vCPUs (Intel Xeon).", "melt, quench and vibrations of the glass with PET-MAD, 6 runs (122 atoms): 2,888 to 3,012 s each on 4 vCPUs (AMD EPYC).", "r²SCAN relaxation of the glass in the DFT code, 6 runs (122 atoms): 126 to 508 s each on 16 vCPUs (AMD EPYC).", "levels of the glass in the DFT code, once with HSE06 and twice with dielectric-dependent PBE0, 6 runs (122 atoms): 383 to 909 s each on 16 vCPUs (AMD EPYC, Intel Xeon).", "melt and quench of the insulator on the channel with PET-MAD, 10 runs (306 atoms): 651 to 2,883 s each on 16 vCPUs (AMD EPYC, Intel Xeon).", "r²SCAN relaxation of the stack in the DFT code, 10 runs (396 atoms): 434 to 730 s each on 16 vCPUs (AMD EPYC, Intel Xeon)."]}